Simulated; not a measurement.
{"property": "XPS core-level shifts at a defect", "host": "rock-salt MgO", "formula": "MgO", "space_group": "Fm-3m", "defect": "Ga on a site of Mg next to a vacancy of O", "symbol": "Ga_Mg–v_O(+1)", "charge": 1, "series": ["Core-level shifts of Ga in rock-salt MgO", "Core-level shifts of the host's atoms around a guest on a site of Mg next to a vacancy of O in rock-salt MgO"], "method": "Every value is calculated by DFT, and not measured, in the plane-wave PAW program VASP 6.6.1. The cell has 160 sites, on a lattice from r²SCAN in our DFT code, with one mean-value k-point, a cutoff of 410 eV, a finer grid for the density than usual and the PAW files Ga_d_GW, Mg_GW and O. The start is the lowest state of this charge in an earlier search of many sites, shapes and spins, in r²SCAN and HSE06. Its relaxation is in the meta-GGA r²SCAN, as a closed shell. That state's bonds, charges and core levels are used to choose at most three atoms, within 5.5 Å of the defect. On that structure, r²SCAN, the screened hybrid HSE06 and the GGA PBEsol give each one's binding energy as the difference of two total energies (ΔSCF), without and with a whole core hole. Its electron leaves the cell, the valence electrons relax, and the atoms and the other core electrons are held. The hole has no spin, and there is no spin–orbit coupling. Such an energy holds a constant of the PAW file, so only its shift is given, from a reference in the same supercell. Our own code aligns each cell with the perfect one by its far atoms' core levels, and takes out the potential of a charged defect's images, as Kumagai and Oba's point charges (Phys. Rev. B 89, 195205) in the crystal's calculated static permittivity. Bader charges are from critic2, with the smooth valence density summed in the whole density's basins, so they can differ from all-electron ones. The warm-ups start from neutral atoms' density, which in a charged cell draws a harmless warning from VASP's mixer (BRMIX).", "definitions": "A positive shift is to a higher binding energy. It's that between two peaks of one sample, with one Fermi level, in the limit of few defects. A defect that moves the Fermi level also moves all the peaks together, which isn't counted. A charged defect's own potential is counted, with no screening by free carriers or by a nearby defect of the other sign. The initial-state part is from the Kohn–Sham core level in the ground state, and the screening part is the rest, which is negative where the electrons screen the hole better than at the reference. The final state is the one that an SCF with a closed shell reached, and there are no satellites, widths or intensities. Few atoms lie beside a dilute defect, so a shift doesn't show that its peak could be seen. A small v is a vacancy.", "lab_check": "This method missed its lab check, whose mark was a mean miss of 25%. On 36 shifts of a host's atom with one or two known bonds changed, r²SCAN's mean miss was 0.63 eV, or 56% of the measured shifts' mean size (59% in HSE06 and 52% in PBEsol). Of the 34 that were measured at 0.3 eV or more, it gave 33 the right sign and 1 almost no shift, but it gave the smaller shift of Si–H in silicon the wrong sign. All are lines of O, C, Si, Ge or As, so no metal's line was checked, and none was measured at a lone defect in a bulk crystal. They are of the same bond at a surface, at an interface or in a film, where its strain, screening and charge differ. Our shift was too large in 13 of the 14 where our defect was charged (mostly O–H), and too small in 15 of the 22 where it was neutral. On 6 shifts between two forms of a guest, mostly in heavily doped or implanted samples, r²SCAN's mean miss was 2.55 eV (89%), with every sign right. Most of that miss is from two shifts in SiO₂ between forms of opposite charge, which it made about 2.5 times too large.", "known_error": "In our tests in r²SCAN, a cell about twice as large moved 35 shifts at 16 charged defects by a mean 0.02 eV (1.5% of their mean size) and at most 0.08, and 12 shifts at 6 neutral ones by a mean 0.04 eV (6%) and at most 0.15, at a deep defect in silicon. A cutoff of 600 eV with harder PAW files for the light elements moved 20 shifts by a mean 0.01 eV (0.7%). Like atoms' core levels in the perfect cells differ by up to 0.04 eV, and mostly by under 0.01, so a shift of under 0.1 eV means little. Searching 61 defects again, with three times the random moves, found a lower state at 7 of their 183 stable charges (4%).", "notes": ["In our test on one pair of gas molecules, the frozen core of this PAW file for Mg made the Mg 2p shift 13% larger than all-electron ΔSCF's in PySCF."], "lines": [{"line": "Ga 2p", "atom": "Ga1", "which": "the defect's own Ga", "neighbours_in_r²SCAN": "5 O at 2.13 to 2.22 Å", "Bader_charge_in_r²SCAN_e": 0.58, "against": "the line of Ga_Mg(+1) in the same crystal", "shift_eV": {"r²SCAN": -0.64, "HSE06": -0.63, "PBEsol": -0.58}, "agreement_between_methods": "The three methods agree on the sign. They span 0.06 eV, or 10% of their mean size.", "parts_in_r²SCAN_eV": {"initial_state": -0.09, "screening": -0.55}, "alignment_and_images_included_in_r²SCAN_eV": -0.03, "reference_sites_in_r²SCAN": [{"neighbours": "6 O at 2.03 Å", "Bader_charge_e": 1.91}]}, {"line": "O 1s", "atom": "O4", "which": "the O whose bonds the defect changes most, or one of several such, which is on or near a site of its own, 2.1 Å from the nearest part of the defect", "neighbours_in_r²SCAN": "5 Mg at 2.09 to 2.12 Å and 1 Ga at 2.13 Å", "Bader_charge_in_r²SCAN_e": -1.6, "against": "the line of O in the perfect crystal", "shift_eV": {"r²SCAN": 0.31, "HSE06": 0.33, "PBEsol": 0.31}, "agreement_between_methods": "The three methods agree on the sign. They span 0.02 eV, or 6% of their mean size.", "parts_in_r²SCAN_eV": {"initial_state": 0.74, "screening": -0.43}, "alignment_and_images_included_in_r²SCAN_eV": 0.34, "reference_sites_in_r²SCAN": [{"neighbours": "6 Mg at 2.10 Å", "Bader_charge_e": -1.67}]}, {"line": "Mg 2p", "atom": "Mg10", "which": "the Mg whose bonds the defect changes most, or one of several such, which is on or near a site of its own, 2.2 Å from the nearest part of the defect", "neighbours_in_r²SCAN": "5 O at 2.02 to 2.08 Å", "Bader_charge_in_r²SCAN_e": 1.66, "against": "the line of Mg in the perfect crystal", "shift_eV": {"r²SCAN": 0.41, "HSE06": 0.43, "PBEsol": 0.41}, "agreement_between_methods": "The three methods agree on the sign. They span 0.02 eV, or 5% of their mean size.", "parts_in_r²SCAN_eV": {"initial_state": 0.63, "screening": -0.22}, "alignment_and_images_included_in_r²SCAN_eV": 0.34, "reference_sites_in_r²SCAN": [{"neighbours": "6 O at 2.10 Å", "Bader_charge_e": 1.67}]}], "structure_in_r²SCAN": {"shape": "One Ga lies on a 6-fold site of Mg, with 5 O at 2.13 to 2.22 Å. A 6-fold site of O is empty, 1.87 Å from the Ga.", "largest_force_eV_per_Å": 0.02, "triplet_above_the_closed_shell_at_this_structure_and_k_point_eV": 2.99, "nearest_and_most_shifted_atoms": {"columns": "atom, x, y and z (Å from the defect's middle), Bader charge (e), and initial-state shift (eV; Ga 2p, Mg 2p and O 1s) from its own site in the perfect crystal, or for one of the defect's own atoms from its reference", "rows": ["Ga1 0.000 0.000 0.933 +0.58 -0.09", "O2 -2.116 0.000 1.174 -1.60 +0.74", "O3 2.117 0.000 1.171 -1.60 +0.74", "O4 0.000 2.118 1.173 -1.60 +0.74", "O5 0.000 -2.119 1.172 -1.60 +0.74", "Mg6 -2.184 0.000 -0.923 +1.66 +0.59", "Mg7 2.186 0.000 -0.923 +1.66 +0.59", "Mg8 0.001 2.188 -0.924 +1.66 +0.59", "Mg9 0.001 -2.188 -0.923 +1.66 +0.59", "Mg10 0.000 0.000 -3.145 +1.66 +0.63", "O11 -0.001 0.000 3.148 -1.61 +0.63", "O12 -2.072 0.000 -3.006 -1.68 +0.52", "O13 2.073 0.000 -3.006 -1.68 +0.53", "O14 0.000 2.074 -3.007 -1.68 +0.52", "O15 0.000 -2.075 -3.007 -1.68 +0.52", "O16 -2.086 2.088 -0.923 -1.68 +0.48"]}, "references": {"Ga_Mg(+1)": "One Ga lies on a 6-fold site of Mg, with 6 O at 2.03 Å."}, "primitive_cell_Å": ["2.1019 -2.1019 0.0000", "-2.1019 0.0000 -2.1019", "2.1019 2.1019 0.0000"], "supercell_matrix": [[1, 4, 5], [-1, -2, 3], [3, -2, -1]], "nearest_image_Å": 12.6}, "run_times": ["r²SCAN relaxation in VASP, with core levels and a triplet's single point, 2 runs (159 to 160 atoms): 457 to 470 s each on 16 vCPUs (AMD EPYC, Intel Xeon).", "r²SCAN relaxation of the perfect cell in VASP, with core levels (160 atoms): 172 s on 16 vCPUs (AMD EPYC).", "r²SCAN single point in VASP, and its Bader charges in critic2, 3 runs (159 to 160 atoms): 252 to 348 s each on 16 vCPUs (AMD EPYC, Intel Xeon).", "r²SCAN single points without a core hole and with each, in VASP, from a semilocal warm-up, 4 runs (159 to 160 atoms): 284 to 813 s each on 16 vCPUs (AMD EPYC).", "HSE06 single point without a core hole, in VASP, from a semilocal warm-up, 3 runs (159 to 160 atoms): 728 to 808 s each on 16 vCPUs (AMD EPYC).", "HSE06 single point with a core hole, in VASP, from a semilocal warm-up, 6 runs (159 to 160 atoms): 479 to 887 s each on 16 vCPUs (AMD EPYC, Intel Xeon).", "PBEsol single points without a core hole and with each, in VASP, from a semilocal warm-up, 4 runs (159 to 160 atoms): 120 to 313 s each on 16 vCPUs (AMD EPYC, Intel Xeon).", "PBEsol single point without a core hole, in VASP, from a semilocal warm-up (160 atoms): 72 s on 16 vCPUs (AMD EPYC)."]}